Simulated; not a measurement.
{"material": "amorphous SiO₂/largely crystalline HfO₂ with an oxide layer of U, at 3.6×10¹⁴ cations/cm²", "family": "thinner and thicker dipole layers between amorphous silica and largely crystalline hafnia", "design": {"dopant": "U", "codopant": null, "share": 50, "cations": 4}, "added_cations_1e14_per_cm2": {"U": 3.63}, "method": "Learned potentials made this structure. NEP89 quenched the two films, and PET-MAD relaxed them, and then, with every mass set to 25 u, melted the middle of the stack at 5000 K, held it at 3200 K for 4.5 ps, cooled it to 1400 K in 9 ps and then to 100 K, and relaxed it. r²SCAN at 500 eV (PAW, Γ point, dipole correction) then relaxed it for up to 12 steps, towards 0.12 eV/Å. Atoms tagged 0 stayed where the potentials put them, and those tagged 2 moved as one body. The undoped stacks' and crystalline oxides' values were calculated beforehand in the DFT code, with the same PAW files. A threshold shift is the vacuum step of a blank, which is the same stack with a layer of HfO₂, less this stack's. The blank's layer has as many cations as this one. What HSE06 adds to the blank is taken from a blank with eight. No cell was tested for whether bonds still join the silica to the hafnia.", "check_against_measurements": "At this dose the method failed its check. With La, Al and Y, mean shifts from the blank were 0.165 V off, where predicting no shift gives 0.166, though the three came out in the measured order. From the stack with no layer, which wasn't the check's zero, they were 0.05 V off. The measured values were interpolated or scaled from other doses, and the other elements and quantities are unchecked at this one. No measured shift was compared for U.", "limits": "There is no silicon channel, gate metal or fixed charge, and the layer was put at the interface by hand. The potentials have no explicit long-range electrostatics. PET-MAD's energies favour large dipoles more than r²SCAN's do, so it probably exaggerates differences between layers. The slab's free faces can set its gap. The melt's height is fixed by an assumed volume for each oxide, which the added thickness mostly repeats.", "note": "This is one small glass. Its step scatters from glass to glass by 0.6 to 1.2 V, depending on the layer, so only the mean of many is a prediction. A state's shares are as the DFT code divides it among the atoms, and another division would give other shares.", "zero_of_the_shifts": "The blank only adds HfO₂ to HfO₂, which should shift nothing, yet its vacuum step lies 0.21 ± 0.05 V from that of the stack with no layer, for an unknown cause. So the zero of these shifts is unsure by about that much, and those from the blank were mostly more negative than the measured ones.", "threshold_shift_of_all_cells_V": {"mean": -0.295, "standard_error": 0.068, "cells": 122, "mean_from_the_stack_with_no_layer": -0.094}, "r2SCAN": {"vacuum_step_hafnia_less_silica_eV": -1.058, "slab_gap_eV": 1.042, "highest_filled_state_shares": {"Si": 0.0, "O": 0.96, "Hf": 0.04, "U": 0.0}, "lowest_empty_state_shares": {"Si": 0.0, "O": 0.12, "Hf": 0.01, "U": 0.88}, "threshold_shift_V": -0.635, "largest_force_left_eV_per_angstrom": 0.093, "dopants": {"U": {"effective_coordination_number": 4.02, "oxygen_bond_angstrom": 1.986, "share_of_its_oxygens_on_Si": 0.33, "share_of_its_oxygens_on_Hf": 0.62}}, "Si_O_Si_bridges": 41, "oxygens_on_one_Si": 14, "O_O_bonds": 0}, "structure_from_the_learned_potentials": {"cell_angstrom": [10.5, 10.5, 29.0], "elements": "Si Si O O O Si O Si Si O O Si O O Si O O O O O O Si O O Si Si Si Si O O O Si O O O O Si O Si O O O O O Si O O O Si O O Si O Si O O Si O O O Si O Si O O O O O Si O Si O Hf O Hf O O O O O O O O O Hf Hf Hf Hf O O O O O O O Hf Hf Hf O O O O O Hf Hf O O O O Hf O Hf O O O Hf O Hf Hf O Hf O O Hf O O O O Hf Hf Hf O Hf O O O O O Hf O Hf O O O U U O O O O O U O O O O O O O U", "tags": "1101001110111000010010110100001001100010000000110111110001011111001110111111111111212121212221121122212222212222121221221212122121211121211112221111111111111111", "positions_angstrom": [[10.353, 4.721, 12.567], [5.713, 7.514, 9.672], [6.332, 1.3, 5.367], [2.092, 5.137, 9.934], [5.314, 8.679, 8.574], [4.929, 1.329, 6.221], [6.082, 0.875, 11.488], [7.978, 3.8, 10.78], [6.307, 9.102, 15.93], [9.841, 3.925, 7.094], [6.48, 4.254, 11.206], [5.317, 3.801, 15.297], [2.624, 2.516, 10.582], [1.359, 10.039, 5.614], [8.41, 9.022, 7.561], [3.289, 8.158, 5.794], [5.456, 6.79, 6.59], [8.873, 4.636, 11.865], [3.045, 9.826, 7.807], [9.927, 9.384, 7.132], [4.453, 6.592, 10.167], [8.284, 3.799, 7.556], [4.149, 3.791, 12.11], [3.686, 0.952, 12.351], [10.483, 0.13, 6.259], [10.247, 7.712, 12.554], [7.74, 1.018, 6.141], [6.879, 6.454, 7.285], [4.402, 2.863, 6.301], [0.426, 1.409, 7.129], [9.31, 3.026, 19.939], [3.821, 6.833, 6.573], [3.861, 0.31, 5.53], [7.701, 1.344, 13.502], [0.183, 4.245, 14.085], [8.003, 7.577, 6.956], [0.567, 2.962, 7.52], [3.082, 6.84, 8.051], [3.216, 2.505, 12.09], [7.867, 2.301, 7.128], [8.279, 9.181, 9.153], [9.19, 0.723, 5.388], [6.716, 6.516, 8.904], [3.444, 5.372, 5.947], [4.472, 10.071, 8.58], [1.948, 3.514, 6.946], [3.693, 3.826, 15.233], [4.173, 10.312, 10.134], [2.856, 9.693, 6.176], [0.816, 7.362, 17.466], [8.249, 2.225, 11.04], [3.394, 5.773, 9.226], [6.595, 8.193, 10.845], [7.631, 1.044, 11.934], [8.104, 3.951, 9.148], [0.556, 2.949, 9.138], [3.469, 4.04, 6.896], [3.914, 7.699, 17.791], [7.447, 10.14, 6.923], [3.943, 2.568, 18.053], [5.557, 4.479, 12.509], [5.597, 7.804, 15.269], [1.5, 3.639, 10.243], [0.686, 3.766, 11.589], [3.98, 4.497, 8.401], [5.157, 0.792, 7.754], [0.8, 8.94, 12.512], [8.329, 10.137, 11.593], [4.773, 10.463, 11.627], [7.414, 4.981, 6.86], [8.108, 8.81, 10.72], [9.172, 7.775, 11.326], [4.98, 1.055, 17.513], [9.096, 8.145, 19.928], [2.421, 6.14, 17.218], [8.564, 7.123, 16.651], [0.582, 9.653, 15.446], [0.408, 1.968, 18.173], [2.853, 7.12, 12.49], [1.796, 5.614, 19.226], [5.253, 0.029, 19.224], [8.602, 0.275, 19.642], [2.222, 9.548, 23.624], [9.691, 5.435, 19.293], [2.22, 2.864, 22.099], [0.616, 3.888, 19.059], [5.72, 8.113, 22.104], [7.721, 4.533, 19.554], [3.97, 6.71, 21.618], [5.747, 8.264, 19.97], [9.222, 9.544, 23.629], [7.47, 9.232, 21.812], [2.22, 1.488, 23.571], [5.845, 3.512, 19.996], [6.028, 3.649, 13.826], [3.972, 0.199, 23.196], [3.788, 9.011, 19.234], [8.798, 1.792, 18.192], [2.221, 6.738, 23.574], [0.471, 9.232, 21.809], [0.474, 6.711, 21.618], [5.918, 5.132, 15.958], [0.47, 3.982, 21.806], [5.721, 2.865, 22.099], [7.472, 0.198, 23.197], [2.218, 4.297, 23.625], [7.469, 6.712, 21.618], [9.118, 1.641, 16.187], [3.97, 1.461, 21.615], [7.471, 5.448, 23.198], [0.473, 1.46, 21.613], [9.221, 2.864, 22.098], [2.894, 9.609, 14.254], [5.722, 4.293, 23.628], [4.159, 5.279, 17.987], [3.97, 5.448, 23.2], [7.472, 1.46, 21.614], [5.662, 6.523, 17.295], [0.472, 5.448, 23.196], [9.221, 6.735, 23.572], [0.33, 7.112, 19.467], [3.971, 3.982, 21.811], [9.996, 9.777, 17.652], [9.221, 8.114, 22.103], [2.068, 8.312, 19.954], [3.974, 9.234, 21.807], [9.221, 1.484, 23.567], [2.993, 10.393, 17.882], [2.222, 8.114, 22.102], [1.142, 0.405, 17.188], [0.472, 0.199, 23.195], [0.057, 0.979, 13.043], [3.994, 3.93, 19.422], [4.866, 9.141, 12.528], [5.72, 9.542, 23.633], [6.797, 6.049, 18.754], [9.222, 4.295, 23.626], [7.838, 3.477, 17.94], [7.426, 1.188, 15.402], [7.077, 0.746, 17.644], [1.728, 3.451, 15.113], [5.722, 1.482, 23.566], [7.472, 3.982, 21.809], [5.718, 6.733, 23.574], [4.06, 7.522, 13.735], [1.525, 0.148, 13.573], [2.971, 6.593, 15.332], [9.592, 7.74, 14.063], [5.393, 10.423, 15.791], [5.861, 2.432, 16.033], [5.34, 6.006, 12.961], [7.292, 9.459, 19.415], [7.751, 9.6, 15.375], [2.205, 2.513, 13.335], [6.505, 8.56, 17.46], [0.372, 6.24, 12.413], [2.214, 3.14, 20.005], [1.625, 1.52, 15.619], [1.365, 4.347, 16.993], [9.717, 8.377, 16.047]]}, "structure_after_r2SCAN": {"cell_angstrom": [10.5, 10.5, 29.0], "elements": "Si Si O O O Si O Si Si O O Si O O Si O O O O O O Si O O Si Si Si Si O O O Si O O O O Si O Si O O O O O Si O O O Si O O Si O Si O O Si O O O Si O Si O O O O O Si O Si O Hf O Hf O O O O O O O O O Hf Hf Hf Hf O O O O O O O Hf Hf Hf O O O O O Hf Hf O O O O Hf O Hf O O O Hf O Hf Hf O Hf O O Hf O O O O Hf Hf Hf O Hf O O O O O Hf O Hf O O O U U O O O O O U O O O O O O O U", "tags": "1101001110111000010010110100001001100010000000110111110001011111001110111111111111212121212221121122212222212222121221221212122121211121211112221111111111111111", "positions_angstrom": [[10.257, 4.835, 12.547], [5.705, 7.512, 9.67], [6.332, 1.3, 5.367], [2.072, 5.167, 9.914], [5.314, 8.679, 8.574], [4.929, 1.329, 6.221], [5.971, 0.92, 11.406], [7.901, 3.873, 10.777], [6.006, 9.314, 16.001], [9.841, 3.925, 7.094], [6.416, 4.335, 11.27], [5.09, 4.024, 15.357], [2.559, 2.579, 10.642], [1.359, 10.039, 5.614], [8.41, 9.022, 7.561], [3.289, 8.158, 5.794], [5.456, 6.79, 6.59], [8.812, 4.762, 11.796], [3.045, 9.826, 7.807], [9.927, 9.384, 7.132], [4.45, 6.585, 10.167], [8.284, 3.799, 7.556], [4.097, 3.825, 12.188], [3.595, 1.013, 12.372], [10.483, 0.13, 6.259], [10.122, 7.822, 12.625], [7.74, 1.018, 6.141], [6.879, 6.454, 7.285], [4.402, 2.863, 6.301], [0.426, 1.409, 7.129], [8.91, 3.264, 19.946], [3.821, 6.833, 6.573], [3.861, 0.31, 5.53], [7.454, 1.396, 13.486], [0.007, 4.324, 14.064], [8.003, 7.577, 6.956], [0.567, 2.962, 7.52], [3.082, 6.84, 8.051], [3.126, 2.571, 12.153], [7.867, 2.301, 7.128], [8.279, 9.181, 9.153], [9.19, 0.723, 5.388], [6.716, 6.516, 8.904], [3.444, 5.372, 5.947], [4.472, 10.071, 8.58], [1.948, 3.514, 6.946], [3.48, 4.074, 15.189], [4.085, 10.306, 10.124], [2.856, 9.693, 6.176], [0.414, 7.613, 17.476], [8.159, 2.31, 11.099], [3.391, 5.776, 9.219], [6.549, 8.224, 10.851], [7.496, 1.103, 11.917], [8.104, 3.951, 9.148], [0.556, 2.949, 9.138], [3.469, 4.04, 6.896], [3.536, 7.958, 17.863], [7.447, 10.14, 6.923], [3.588, 2.798, 18.088], [5.476, 4.576, 12.565], [5.344, 7.991, 15.327], [1.45, 3.69, 10.25], [0.633, 3.903, 11.586], [3.98, 4.497, 8.401], [5.157, 0.792, 7.754], [0.672, 9.053, 12.605], [8.23, 10.215, 11.577], [4.658, 10.526, 11.613], [7.414, 4.981, 6.86], [8.049, 8.868, 10.718], [9.116, 7.858, 11.352], [4.604, 1.269, 17.561], [8.648, 8.426, 19.924], [2.056, 6.411, 17.225], [8.238, 7.388, 16.646], [0.394, 9.846, 15.526], [0.014, 2.242, 18.14], [2.751, 7.26, 12.48], [1.379, 5.876, 19.225], [4.9, 0.294, 19.306], [8.245, 0.521, 19.697], [1.79, 9.797, 23.648], [9.28, 5.677, 19.296], [1.787, 3.113, 22.123], [0.216, 4.134, 19.052], [5.287, 8.362, 22.128], [7.305, 4.752, 19.596], [3.538, 6.958, 21.642], [5.364, 8.527, 19.989], [8.789, 9.793, 23.653], [7.037, 9.48, 21.836], [1.787, 1.737, 23.595], [5.418, 3.775, 20.033], [5.936, 3.827, 13.949], [3.54, 0.448, 23.22], [3.39, 9.256, 19.31], [8.405, 2.045, 18.193], [1.788, 6.987, 23.598], [0.038, 9.48, 21.832], [0.041, 6.959, 21.641], [5.638, 5.349, 16.057], [0.038, 4.23, 21.83], [5.288, 3.114, 22.123], [7.039, 0.446, 23.221], [1.786, 4.545, 23.649], [7.036, 6.96, 21.642], [8.68, 1.931, 16.187], [3.537, 1.709, 21.639], [7.038, 5.697, 23.221], [0.04, 1.708, 21.637], [8.788, 3.113, 22.122], [2.763, 9.706, 14.303], [5.289, 4.542, 23.652], [3.767, 5.528, 18.021], [3.538, 5.697, 23.224], [7.039, 1.709, 21.638], [5.288, 6.758, 17.361], [0.039, 5.696, 23.22], [8.788, 6.984, 23.596], [-0.087, 7.339, 19.488], [3.538, 4.231, 21.835], [9.594, 10.078, 17.635], [8.788, 8.363, 22.127], [1.652, 8.56, 19.972], [3.541, 9.483, 21.831], [8.788, 1.733, 23.591], [2.647, 10.641, 17.949], [1.789, 8.363, 22.126], [0.807, 0.653, 17.242], [0.039, 0.448, 23.219], [-0.096, 1.087, 13.172], [3.577, 4.172, 19.445], [4.753, 9.227, 12.56], [5.287, 9.791, 23.657], [6.433, 6.29, 18.795], [8.789, 4.543, 23.65], [7.376, 3.683, 17.99], [7.049, 1.404, 15.362], [6.72, 0.918, 17.729], [1.539, 3.627, 15.136], [5.289, 1.731, 23.59], [7.039, 4.231, 21.833], [5.285, 6.982, 23.598], [3.91, 7.64, 13.765], [1.39, 0.264, 13.646], [2.7, 6.815, 15.357], [9.38, 7.914, 14.09], [5.077, 10.621, 15.841], [5.511, 2.62, 16.101], [5.171, 6.106, 12.985], [6.904, 9.756, 19.469], [7.444, 9.821, 15.441], [2.096, 2.59, 13.389], [6.164, 8.782, 17.531], [0.28, 6.361, 12.519], [1.785, 3.395, 20.016], [1.401, 1.72, 15.69], [1.086, 4.589, 16.97], [9.406, 8.634, 16.061]]}, "run_times": ["melt and quench of 2 cells with the learned potential PET-MAD, 64 runs (160 atoms): 1,976 to 4,891 s each on 4 vCPUs (AMD EPYC, Intel Xeon).", "r²SCAN relaxation, 128 runs (160 atoms): 357 to 4,882 s each on 16 vCPUs (AMD EPYC, Intel Xeon).", "HSE06 single point, 4 runs (160 atoms): 571 to 777 s each on 16 vCPUs (AMD EPYC)."]}